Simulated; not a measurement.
{"formula": "NaLiZn2F8", "space_group": "C2/m", "property": "effective masses", "method": {"name": "r²SCAN without spin–orbit coupling or phonons, as the bare bands' conductivity masses, averaged over each edge's carriers at 300 K", "program": "The DFT code and BoltzTraP2 26.3.1"}, "notes": ["A carrier's mass is the harmonic mean over directions.", "The distance to the next band is the least at one k-point, among the states within 0.1 eV of the edge.", "The masses are averaged over magnetic domains.", "The moments are held in their order, which a real crystal may have lost at 300 K. Another order, even of nearly the same energy, can halve or double a heavy mass.", "The remaining notes are on the crystal's structure and ground state.", "r²SCAN can choose the wrong magnetic order, or give one to a crystal that really has none."], "caution": "Some of these results are doubtful; see the notes after them.", "values": {"electron_mass_mₑ": 8.7, "electron_masses_by_direction_mₑ": {"at 8° from [101]": 5.7, "along b": 6.7, "at 3° from [10−1]": 46}, "electron_density_of_states_mass_mₑ": 10, "effective_density_of_conduction_states_at_300_K_per_cm3": 7.9e+20, "distance_to_the_next_conduction_band_of_its_spin_eV": 0.03, "hole_mass_mₑ": 8.4, "hole_masses_by_direction_mₑ": {"at 4° from [101]": 6.1, "along b": 7.7, "along [10−1]": 16}, "hole_density_of_states_mass_mₑ": 7.5, "effective_density_of_valence_states_at_300_K_per_cm3": 5.1e+20, "distance_to_the_next_valence_band_of_its_spin_eV": 0.0}, "structure": {"cell": {"a": 6.934, "b": 6.387, "c": 6.342, "beta": 95}, "sites": [["Na", "2a", 0, 0, 0], ["Li", "2c", 0, 0, 0.5], ["Zn", "4i", 0.4976, 0, 0.7431], ["F", "4i", 0.309, 0, 0.5133], ["F", "4i", 0.3228, 0, 0.0175], ["F", "8j", 0.0017, 0.213, 0.7308]], "relaxed_in": "r²SCAN", "starting_structure": "a calculated one from the Alexandria database"}, "ground_state": {"method": "r²SCAN", "program": "dft", "energy_above_hull_meV_per_atom": 46, "magnetic_order": "antiferromagnetic"}, "notes_on_the_results": {"notes": ["The gap of these bands, 0.79 eV, is well under HSE06's, 2.19, so their edges may be other states than the real ones, or have other shapes.", "The magnetic cell is twice as large as the crystal's primitive cell. That folds the bands, so the next band can be the same one, brought from another wavevector.", "The remaining notes are on the crystal's structure and ground state.", "In its magnetic order, a distortion shifts atoms by up to 0.02 Å, which is averaged out in the structure that is given.", "Where a spin is spread over several atoms, as here, the gap in r²SCAN was typically about half of HSE06's in our tests."], "on_the_method": {"known_error": "We have no test on magnets or on bands as narrow as its electrons' and holes', whose masses depend strongly on the functional, and whose real carriers often hop as small polarons."}}, "run_times": {"this_property": ["r²SCAN single point with band energies, 6 runs (24 atoms, 144 k-points, spin-polarised): from 20 s (bands at 14 k-points) to 71 s (bands at 320 k-points) on 16 vCPUs (Intel Xeon), summing to 4.7 min.", "BoltzTraP2, band interpolation and Boltzmann transport (24 atoms, 26 bands, 389 irreducible k-points): 12 s on 4 vCPUs (AMD EPYC).", "Together these used 75 vCPU-minutes."]}}